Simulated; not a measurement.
{"material": "KSbO₃/Sr₀.₅Pb₀.₅HfO₃ on SrSnO₃(001)", "family": "junctions of perovskite oxides", "design": {"substrate": "SrSnO3", "face": "001", "first": "KSbO3", "second": "Sr0.5Pb0.5HfO3"}, "method": "PAW at 520 eV. Each layer is relaxed in r²SCAN as a strained bulk crystal. Its band edges are those of a dielectric-dependent hybrid, which is PBE0 with its share of exact exchange set once to the inverse of the layer's electronic permittivity in r²SCAN. r²SCAN adds the shifts from a finer k-mesh and from spin–orbit coupling. The potentials at the atoms of an r²SCAN superlattice line up the two layers, whose middles are held while the interfaces relax, and the barriers are the mean of its two interfaces'.", "check_against_measurements": {"summary": "The barrier for holes was compared with five measured junctions (Schafranek et al., 2011; Treske et al., 2015; Baniecki et al., 2017; Kim et al., 2019; Hoffmann et al., 2026), which are too few for a verdict. Two of the five are photoemission values that their authors think 0.3 and 0.4 eV too small, and two more junctions were left out since laboratories disagree. Its mean error was 0.58 eV in a value, more than the measured values' mean size of 0.34 eV, and 0.43 eV in a change between two junctions, which beats predicting no change (0.73 eV) only through one of the five. Two barriers calculated as 1.1 eV were measured as 0.16 and 0.30 eV, and one calculated as −0.54 eV as 0.15 eV. HSE06, which hadn't been chosen beforehand, did better on the same five, with 0.37 eV in a value and 0.16 eV in a change. The barrier for electrons did worse than predicting no change, with a mean error of 1.2 eV on six junctions, whose values were derived from valence offsets and gaps, or from tunnelling fits that their authors call underestimates (Kim et al., 2017 and 2019; Cho et al., 2021). Alloys and the gaps are unchecked.", "properties": {"barrier for holes": {"bar": "missed, with too few cases, an error in a change of 0.43 eV, against a bar of 0.35 and 0.73 for predicting no change, and an error in a value of 0.58 eV, against a bar of 0.17", "least_change_taken_as_resolved": "0.75 eV"}}, "failed": {"barrier for electrons": "an error in a change of 0.83 eV, against a bar of 0.13 and 0.27 for predicting no change"}}, "no_result": "A layer has next to no gap in r²SCAN, so it has no permittivity to set the hybrid by.", "run_times": ["r²SCAN relaxation of a strained layer in the DFT code, 4 runs (20 atoms): 34 to 122 s each on 16 vCPUs (AMD EPYC, Intel Xeon).", "r²SCAN bands and permittivity of a strained layer in the DFT code, with no result: 21 s on 16 vCPUs (Intel Xeon).", "r²SCAN bands and permittivity of a strained layer in the DFT code (20 atoms): 245 s on 16 vCPUs (Intel Xeon).", "r²SCAN relaxation of the superlattice (120 atoms): 708 s on 16 vCPUs (Intel Xeon)."]}